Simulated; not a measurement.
{"formula": "ZrCu3Al2", "space_group": "P6/mmm", "property": "Bader charges", "method": {"name": "r²SCAN, with Bader's analysis of the density", "program": "our DFT code", "known_error": "In our tests on over 100 crystals, our DFT code's and VASP's mean charges of an element differed by 0.01 e in the median, and by about 0.3 e at most, in perchlorates, where our DFT code's match a calculation with all the electrons."}, "notes": ["A Bader charge is not an oxidation state: in a salt it's usually smaller, and in an alloy it also counts how the atoms share the space.", "Our own script averages the atoms' charges, and gives any maximum of the density on a bond between two like atoms of a non-metal or metalloid to those atoms.", "Electrons between the atoms, as in an electride, count as an atom's unless the density has a maximum there."], "caution": "The crystal's structure or ground state is in some doubt; see the notes after the results.", "values": {"mean_charges_e": {"Zr": 1.42, "Cu": -1.33, "Al": 1.28}, "mean_basin_volumes_Å3": {"Zr": 16.4, "Cu": 18.0, "Al": 8.7}}, "structure": {"cell": {"a": 5.089, "c": 3.919}, "sites": [["Zr", "1a", 0, 0, 0], ["Cu", "3g", 0.5, 0, 0.5], ["Al", "2c", "1/3", "2/3", 0]], "relaxed_in": "r²SCAN", "starting_structure": "a calculated one from the Alexandria database"}, "ground_state": {"method": "r²SCAN", "program": "our DFT code", "energy_above_hull_meV_per_atom": 90, "magnetic_order": "ferromagnetic"}, "notes_on_the_results": {"notes": ["The remaining notes are on the crystal's structure and ground state.", "DFT often gives a metal weak moments that the real one lacks, so this one's may not be real."]}, "run_times": {"this_property": ["Our DFT code, r²SCAN single point with Bader charges (6 atoms, 1,300 k-points, spin-polarised): 79 s on 4 vCPUs (Intel Xeon)."]}}